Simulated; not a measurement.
{"formula": "Ir3Ga4", "space_group": "R-3m", "property": "relaxed structure and formation energy", "method": {"name": "r²SCAN", "program": "our DFT code", "known_error": "On alloys and other crystals with few anions or none in our tests, it missed measured formation enthalpies by 0.05 eV per atom and volumes by 1.5% on average."}, "notes": ["A learned potential took the relaxation's first steps, and DFT finished it. No distortion of lower symmetry was looked for, except any that an order of spins or orbitals brings, so the crystal may be unstable against one.", "The values with spin–orbit coupling rest on a further run, with no atom moved. All the others leave it out. In our tests on six compounds, our DFT code and VASP differed by 0.01 eV per atom on average in the coupling's effect on the formation energy.", "The hull is built from a list of measured and predicted phases of these elements, in the same method. Most of those were relaxed by a learned potential and then loosely by DFT, which in a few left the potential's cell as it was.", "In our tests the cohesive energies of 22 transition metals missed by 0.4 eV per atom on average, and a compound carries its elements' errors in proportion.", "The states at the Fermi level are averaged over about 0.1 eV.", "A label such as Ir1 counts that element's sites, in the structure's order.", "The formation energy is relative to fcc Ir and α-Ga.", "Our list of phases has no other structure of this formula, so none was compared."], "structure": {"cell": {"a": 4.238, "c": 20.366}, "sites": [["Ir", "3a", 0, 0, 0], ["Ir", "6c", 0, 0, 0.2533], ["Ga", "6c", 0, 0, 0.1304], ["Ga", "6c", 0, 0, 0.3843]], "relaxed_in": "r²SCAN", "before_relaxation": {"source": "a guess, made by putting other elements into a known structure and scaling its cell", "space_group": "R-3m", "cell": {"a": 4.258, "c": 20.598}, "sites": [["Ir", "3a", 0, 0, 0], ["Ir", "6c", 0, 0, 0.2535], ["Ga", "6c", 0, 0, 0.1286], ["Ga", "6c", 0, 0, 0.38]]}}, "values": {"formation_energy_eV_per_atom": -0.443, "energy_above_hull_meV_per_atom": 42, "cohesive_energy_eV_per_atom": 5.12, "band_gap_eV": 0.0, "states_at_fermi_level_per_eV_per_atom": 0.44, "unenhanced_sommerfeld_coefficient_mJ_per_K2_per_mol_of_atoms": 1.04, "density_g_per_cm3": 13.45, "volume_Å3_per_atom": 15.09, "magnetic_order": "none", "formation_energy_with_spin_orbit_eV_per_atom": -0.422, "band_gap_with_spin_orbit_eV": 0.0, "states_at_fermi_level_with_spin_orbit_per_eV_per_atom": 0.47, "dimensions_of_bonding": 3, "is_polar": false, "nearest_neighbours_Å": {"Ir–Ga": 2.5}, "neighbours": {"Ir1": "8 Ga at 2.66 Å and 6 Ir at 2.94 Å", "Ir2": "8 Ga at 2.50 to 2.67 Å and 3 Ir at 2.94 Å", "Ga1": "5 Ir (1 at 2.50, 3 at 2.65 and 1 at 2.66 Å) and 6 Ga (3 at 2.86 and 3 at 2.93 Å)", "Ga2": "7 Ir (3 at 2.52, 3 at 2.66 and 1 at 2.67 Å) and 3 Ga at 2.93 Å"}, "lowest_mixture_of_other_formulas": [{"formula": "Ir3Ga5", "space_group": "P-4n2", "share_of_atoms": 0.571, "formation_energy_eV_per_atom": -0.517, "structure_is_from": "the Materials Project"}, {"formula": "IrGa", "space_group": "C2/m", "share_of_atoms": 0.429, "formation_energy_eV_per_atom": -0.441, "structure_is_by_analogy": true}], "energy_above_that_mixture_meV_per_atom": 42}, "notes_on_the_results": {"notes": ["The IrGa in the mixture lies 11 meV per atom below a measured form, which is in space group Pm-3m (COD 1523837).", "No lower state came from starting with parallel spins."]}, "run_times": {"relaxation_and_ground_state": ["The learned potential PET-MAD, first guess at the structure, which DFT may not use (7 atoms): 13 s on 4 vCPUs (AMD EPYC).", "Our DFT code, r²SCAN single point, 5 runs (7 atoms): from 6 s (338 k-points, light settings) to 38 s (338 k-points, spin-polarised, light settings) on 4 vCPUs, summing to 87 s.", "Our DFT code, r²SCAN relaxation (7 atoms, 392 k-points, 4 steps): 34 s on 4 vCPUs (Intel Xeon).", "Our DFT code, r²SCAN single point with band energies (7 atoms, 500 k-points, bands at 213 k-points): 25 s on 4 vCPUs (Intel Xeon).", "Our DFT code, r²SCAN single point with density of states (7 atoms, 196 k-points, 1,568-point k-mesh for the density of states): 16 s on 4 vCPUs (Intel Xeon).", "Our DFT code, r²SCAN+SOC single point with density of states (7 atoms, 196 k-points, 1,568-point k-mesh for the density of states): 59 s on 16 vCPUs (Intel Xeon).", "Together these used 27 vCPU-minutes."]}}